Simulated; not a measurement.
{"material": "amorphous SiO₂/largely crystalline HfO₂ with an oxide layer of 75% Ge and 25% Po", "family": "dipole layers between amorphous silica and largely crystalline hafnia", "design": {"dopant": "Po", "codopant": "Ge", "share": 75}, "added_cations_1e14_per_cm2": {"Ge": 5.44, "Po": 1.81}, "method": "Learned potentials made this structure. NEP89 quenched the two films, and PET-MAD relaxed them, and then, with every mass set to 25 u, melted the middle of the stack at 5000 K, held it at 3200 K for 4.5 ps, cooled it to 1400 K in 9 ps and then to 100 K, and relaxed it. r²SCAN at 500 eV (PAW, Γ point, dipole correction) then relaxed it for up to 12 steps, towards 0.12 eV/Å. Atoms tagged 0 stayed where the potentials put them, and those tagged 2 moved as one body. The undoped stacks' and crystalline oxides' values were calculated beforehand in the DFT code, with the same PAW files. A threshold shift is the vacuum step of a blank, which is the same stack with a layer of HfO₂, less this stack's.", "check_against_measurements": "This method missed its check: for six elements, differences between mean shifts were 0.32 V off, where 0.25 was allowed and predicting no change gives 0.44. That supports a large change's direction, and not its size. The other quantities are unchecked. No measured shift was compared for Ge. No measured shift was compared for Po.", "limits": "There is no silicon channel, gate metal or fixed charge, and the layer was put at the interface by hand. The potentials have no explicit long-range electrostatics. PET-MAD's energies favour large dipoles more than r²SCAN's do, so it probably exaggerates differences between layers. The slab's free faces can set its gap. The melt's height is fixed by an assumed volume for each oxide, which the added thickness mostly repeats.", "note": "This is one small glass. Its step scatters from glass to glass by 0.6 to 1.2 V, depending on the layer, so only the mean of many is a prediction. A state's shares are as the DFT code divides it among the atoms, and another division would give other shares.", "zero_of_the_shifts": "The blank only adds HfO₂ to HfO₂, which should shift nothing, yet its vacuum step lies 0.26 ± 0.05 V from that of the stack with no layer, for an unknown cause. So the zero of these shifts is unsure by about that much, and those from the blank were mostly more negative than the measured ones.", "threshold_shift_of_all_cells_V": {"mean": -0.609, "standard_error": 0.074, "cells": 126, "mean_from_the_stack_with_no_layer": -0.348}, "r2SCAN": {"vacuum_step_hafnia_less_silica_eV": 0.04, "slab_gap_eV": 2.794, "highest_filled_state_shares": {"O": 0.96, "Si": 0.0, "Hf": 0.04, "Ge": 0.0, "Po": 0.0}, "lowest_empty_state_shares": {"O": 0.47, "Si": 0.02, "Hf": 0.04, "Ge": 0.0, "Po": 0.47}, "threshold_shift_V": -1.901, "largest_force_left_eV_per_angstrom": 0.052, "dopants": {"Ge": {"effective_coordination_number": 4.05, "oxygen_bond_angstrom": 1.76, "share_of_its_oxygens_on_Si": 0.35, "share_of_its_oxygens_on_Hf": 0.61}, "Po": {"effective_coordination_number": 3.68, "oxygen_bond_angstrom": 2.088, "share_of_its_oxygens_on_Si": 0.5, "share_of_its_oxygens_on_Hf": 0.75}}, "Si_O_Si_bridges": 41, "oxygens_on_one_Si": 14, "O_O_bonds": 0}, "structure_from_the_learned_potentials": {"cell_angstrom": [10.5, 10.5, 29.0], "elements": "O O O O Si O Si O O O O O Si O O Si Si Si O Si Si O O O Si O Si O O Si O O O Si O O O O O Si Si O O Si O O O O O Si Si O O O O O O Si Si O Si O O O Si Si O O Si O O Si O Hf Hf O O O O O O O O O O O O Hf O O Hf Hf O O O Hf Hf O O Hf O Hf Hf O Hf Hf Hf Hf O O Hf O Hf O O O O O O O O O O Hf O O O O Hf Hf Hf Hf O O O O Hf O Hf O O Hf O O Ge Ge Ge O O O Po O O O O Po O Ge O Ge O O O O O O Ge O", "tags": "010011110010000101000110111100010010000011101100100010111111000110101101212112222211122112221222111211121121112222121111211121222112122222212111111111111111111111111111", "positions_angstrom": [[7.958, 3.794, 7.678], [6.267, 8.914, 10.121], [5.118, 6.359, 5.378], [9.864, 5.05, 6.127], [2.997, 9.504, 9.618], [0.861, 2.64, 9.858], [3.02, 4.314, 11.346], [4.24, 1.795, 13.783], [9.252, 0.925, 7.829], [0.346, 1.408, 5.696], [4.58, 3.99, 11.707], [6.62, 9.999, 7.692], [1.799, 3.466, 8.64], [5.679, 4.941, 7.466], [5.818, 0.955, 5.519], [7.7, 2.048, 15.051], [1.825, 1.175, 6.374], [6.733, 10.206, 11.018], [1.164, 7.209, 6.584], [4.845, 2.131, 6.069], [5.746, 4.946, 5.834], [6.294, 3.838, 9.734], [5.571, 0.629, 11.684], [1.703, 10.051, 6.379], [0.966, 1.142, 10.486], [7.515, 9.617, 12.274], [8.362, 5.92, 11.741], [7.086, 4.93, 11.931], [5.318, 7.782, 7.707], [0.31, 5.913, 7.158], [3.46, 8.271, 6.033], [2.14, 3.531, 12.466], [8.858, 8.914, 8.858], [5.643, 9.071, 8.641], [3.405, 8.267, 10.552], [2.117, 8.838, 8.458], [7.311, 4.863, 5.369], [4.976, 3.59, 5.317], [1.847, 2.175, 7.662], [2.095, 8.552, 6.859], [9.433, 7.495, 9.469], [9.954, 9.113, 12.742], [7.721, 0.556, 10.038], [9.296, 1.217, 6.2], [9.324, 1.962, 14.928], [2.924, 3.98, 9.712], [4.357, 10.012, 8.958], [9.771, 6.56, 8.184], [8.279, 6.749, 10.343], [6.4, 3.652, 8.15], [5.002, 7.804, 6.107], [8.697, 2.614, 5.623], [0.222, 7.621, 10.506], [8.28, 0.032, 5.65], [10.298, 0.17, 9.999], [7.227, 3.452, 15.695], [5.209, 6.25, 10.643], [8.961, 0.019, 9.126], [5.507, 0.933, 13.314], [2.786, 5.95, 11.54], [6.719, 10.214, 6.054], [3.318, 1.574, 5.796], [5.481, 2.404, 7.579], [0.762, 1.05, 12.139], [0.742, 10.186, 13.048], [8.514, 4.124, 6.181], [2.35, 0.351, 10.219], [6.064, 8.851, 5.43], [5.794, 4.752, 10.965], [0.622, 0.05, 14.561], [1.253, 4.799, 7.891], [4.004, 7.059, 11.404], [6.458, 2.36, 21.859], [0.198, 1.021, 16.27], [7.923, 2.357, 23.252], [6.572, 7.898, 18.013], [8.64, 6.521, 16.029], [1.205, 5.86, 21.862], [1.205, 9.364, 21.859], [1.208, 2.363, 21.869], [9.181, 9.373, 21.661], [3.969, 7.614, 23.618], [6.977, 10.219, 18.365], [8.184, 9.001, 15.074], [2.518, 8.549, 19.196], [6.775, 4.105, 23.681], [3.932, 9.374, 21.662], [8.166, 8.818, 17.095], [5.947, 5.381, 16.887], [3.967, 4.112, 23.628], [5.345, 7.608, 22.152], [7.928, 5.857, 23.25], [4.204, 4.654, 14.673], [1.53, 7.612, 23.671], [9.183, 2.361, 21.67], [5.339, 0.61, 22.151], [3.74, 5.916, 16.192], [3.026, 9.359, 14.871], [5.28, 2.183, 17.795], [0.089, 0.613, 22.154], [5.047, 0.597, 19.996], [5.205, 9.331, 18.961], [9.923, 5.934, 19.136], [6.78, 7.608, 23.677], [2.962, 6.728, 19.793], [4.346, 2.517, 19.518], [7.928, 9.361, 23.248], [0.591, 9.23, 18.908], [1.792, 9.066, 12.454], [0.098, 0.468, 19.938], [2.677, 5.86, 23.248], [6.455, 9.359, 21.862], [2.676, 2.361, 23.256], [9.215, 4.112, 23.625], [1.921, 6.6, 15.891], [1.523, 0.61, 23.68], [2.713, 4.067, 16.623], [10.261, 4.047, 19.99], [5.072, 7.514, 20.026], [7.948, 2.33, 18.692], [9.214, 0.609, 23.626], [9.135, 4.726, 14.296], [5.282, 4.248, 19.944], [6.096, 5.98, 18.805], [6.772, 0.61, 23.677], [8.001, 5.702, 19.054], [3.965, 0.613, 23.624], [1.527, 4.114, 23.683], [0.092, 7.613, 22.149], [9.697, 2.226, 19.471], [0.134, 5.83, 15.455], [0.091, 4.109, 22.157], [4.979, 7.406, 15.438], [9.182, 5.863, 21.665], [9.219, 7.614, 23.618], [3.935, 5.858, 21.665], [2.676, 9.364, 23.246], [3.932, 2.365, 21.67], [5.34, 4.106, 22.156], [8.18, 6.992, 12.979], [6.456, 5.856, 21.866], [3.002, 3.145, 14.628], [4.298, 9.945, 17.341], [0.337, 2.492, 17.729], [1.553, 3.937, 17.966], [8.345, 8.676, 13.42], [0.668, 7.7, 12.204], [2.418, 1.492, 15.9], [9.735, 5.051, 11.683], [4.483, 7.649, 12.815], [7.102, 5.428, 15.167], [3.993, 6.213, 18.196], [9.502, 10.425, 17.404], [9.736, 7.921, 17.962], [0.055, 5.003, 17.335], [10.252, 3.522, 13.09], [2.525, 2.873, 19.04], [4.494, 8.598, 14.294], [0.999, 3.975, 14.692], [6.804, 1.391, 17.787], [6.927, 1.706, 13.663], [7.227, 0.951, 16.144], [5.543, 9.978, 14.074], [1.465, 10.039, 17.205], [0.321, 7.519, 20.082], [1.684, 5.408, 19.069], [2.965, 10.343, 16.315], [0.486, 6.684, 13.539]]}, "structure_after_r2SCAN": {"cell_angstrom": [10.5, 10.5, 29.0], "elements": "O O O O Si O Si O O O O O Si O O Si Si Si O Si Si O O O Si O Si O O Si O O O Si O O O O O Si Si O O Si O O O O O Si Si O O O O O O Si Si O Si O O O Si Si O O Si O O Si O Hf Hf O O O O O O O O O O O O Hf O O Hf Hf O O O Hf Hf O O Hf O Hf Hf O Hf Hf Hf Hf O O Hf O Hf O O O O O O O O O O Hf O O O O Hf Hf Hf Hf O O O O Hf O Hf O O Hf O O Ge Ge Ge O O O Po O O O O Po O Ge O Ge O O O O O O Ge O", "tags": "010011110010000101000110111100010010000011101100100010111111000110101101212112222211122112221222111211121121112222121111211121222112122222212111111111111111111111111111", "positions_angstrom": [[7.958, 3.794, 7.678], [6.283, 8.911, 10.108], [5.118, 6.359, 5.378], [9.864, 5.05, 6.127], [3.001, 9.499, 9.618], [0.872, 2.652, 9.855], [3.083, 4.307, 11.304], [4.334, 1.842, 13.727], [9.252, 0.925, 7.829], [0.346, 1.408, 5.696], [4.635, 3.97, 11.656], [6.62, 9.999, 7.692], [1.799, 3.466, 8.64], [5.679, 4.941, 7.466], [5.818, 0.955, 5.519], [7.786, 2.116, 14.898], [1.825, 1.175, 6.374], [6.744, 10.218, 10.983], [1.164, 7.209, 6.584], [4.845, 2.131, 6.069], [5.746, 4.946, 5.834], [6.352, 3.827, 9.73], [5.573, 0.634, 11.624], [1.703, 10.051, 6.379], [0.981, 1.151, 10.482], [7.57, 9.66, 12.218], [8.391, 5.942, 11.715], [7.12, 4.944, 11.932], [5.318, 7.782, 7.707], [0.31, 5.913, 7.158], [3.46, 8.271, 6.033], [2.207, 3.518, 12.404], [8.858, 8.914, 8.858], [5.643, 9.071, 8.641], [3.43, 8.236, 10.499], [2.117, 8.838, 8.458], [7.311, 4.863, 5.369], [4.976, 3.59, 5.317], [1.847, 2.175, 7.662], [2.095, 8.552, 6.859], [9.434, 7.497, 9.456], [9.977, 9.088, 12.628], [7.724, 0.575, 10.001], [9.296, 1.217, 6.2], [9.422, 2.052, 14.72], [2.954, 3.977, 9.672], [4.357, 10.012, 8.958], [9.771, 6.56, 8.184], [8.27, 6.772, 10.32], [6.4, 3.652, 8.15], [5.002, 7.804, 6.107], [8.697, 2.614, 5.623], [0.26, 7.594, 10.434], [8.28, 0.032, 5.65], [10.308, 0.182, 9.994], [7.305, 3.523, 15.501], [5.261, 6.234, 10.583], [8.971, 0.018, 9.125], [5.576, 0.964, 13.249], [2.862, 5.939, 11.51], [6.719, 10.214, 6.054], [3.318, 1.574, 5.796], [5.481, 2.404, 7.579], [0.78, 1.061, 12.13], [0.758, 10.158, 12.981], [8.514, 4.124, 6.181], [2.357, 0.359, 10.191], [6.064, 8.851, 5.43], [5.848, 4.752, 10.948], [0.576, -0.076, 14.503], [1.253, 4.799, 7.891], [4.071, 7.052, 11.357], [6.698, 2.316, 21.67], [0.216, 1.004, 16.15], [8.163, 2.314, 23.062], [6.614, 7.851, 17.842], [8.724, 6.591, 15.988], [1.445, 5.817, 21.673], [1.446, 9.321, 21.669], [1.448, 2.32, 21.679], [9.421, 9.33, 21.472], [4.209, 7.57, 23.428], [7.017, 10.149, 18.159], [8.227, 9.029, 15.018], [2.871, 8.632, 18.973], [7.016, 4.062, 23.492], [4.172, 9.331, 21.473], [8.264, 8.73, 17.046], [6.025, 5.362, 16.779], [4.208, 4.068, 23.439], [5.585, 7.565, 21.963], [8.168, 5.814, 23.061], [4.28, 4.715, 14.546], [1.771, 7.569, 23.481], [9.424, 2.318, 21.48], [5.579, 0.567, 21.962], [3.81, 5.936, 16.116], [3.068, 9.395, 14.69], [5.428, 2.193, 17.617], [0.33, 0.57, 21.964], [5.178, 0.552, 19.788], [5.158, 9.277, 18.768], [10.081, 5.914, 19.042], [7.021, 7.565, 23.488], [3.043, 6.735, 19.689], [4.489, 2.474, 19.34], [8.168, 9.318, 23.058], [0.838, 9.232, 18.785], [1.815, 9.08, 12.334], [0.332, 0.454, 19.766], [2.918, 5.817, 23.058], [6.695, 9.316, 21.673], [2.916, 2.318, 23.067], [9.455, 4.069, 23.435], [1.991, 6.653, 15.837], [1.764, 0.567, 23.491], [2.81, 4.072, 16.492], [10.432, 3.996, 19.808], [5.221, 7.473, 19.882], [8.073, 2.243, 18.574], [9.455, 0.566, 23.437], [9.199, 4.82, 14.217], [5.463, 4.192, 19.769], [6.217, 5.951, 18.707], [7.012, 0.567, 23.487], [8.154, 5.738, 18.898], [4.206, 0.57, 23.435], [1.767, 4.071, 23.493], [0.333, 7.57, 21.96], [9.83, 2.174, 19.328], [0.213, 5.879, 15.406], [0.332, 4.066, 21.967], [5.039, 7.429, 15.34], [9.422, 5.82, 21.476], [9.46, 7.571, 23.429], [4.175, 5.815, 21.476], [2.917, 9.322, 23.057], [4.173, 2.322, 21.481], [5.58, 4.063, 21.967], [8.202, 7.026, 12.936], [6.696, 5.813, 21.676], [3.074, 3.212, 14.511], [4.417, 10.046, 17.082], [0.431, 2.488, 17.566], [1.672, 3.887, 17.856], [8.38, 8.709, 13.371], [0.709, 7.701, 12.121], [2.398, 1.509, 15.682], [9.755, 5.08, 11.624], [4.598, 7.689, 12.723], [7.165, 5.499, 15.11], [4.096, 6.213, 18.093], [9.582, 10.408, 17.292], [9.867, 7.936, 18.002], [0.152, 5.005, 17.234], [10.289, 3.591, 13.064], [2.657, 2.778, 18.861], [4.566, 8.635, 14.21], [1.069, 4.057, 14.592], [6.916, 1.331, 17.646], [7.009, 1.738, 13.52], [7.404, 1.016, 15.997], [5.622, 10.013, 14.014], [1.566, 10.06, 17.062], [0.806, 7.447, 19.894], [1.858, 5.335, 18.935], [3.033, 10.403, 16.127], [0.584, 6.681, 13.448]]}, "run_times": ["melt and quench of 2 cells with the learned potential PET-MAD, 64 runs (168 atoms): 3,401 to 5,595 s each on 4 vCPUs (AMD EPYC, Intel Xeon).", "r²SCAN relaxation, 128 runs (168 atoms): 415 to 2,333 s each on 16 vCPUs (AMD EPYC, Intel Xeon).", "HSE06 single point, 4 runs (168 atoms): 967 to 1,011 s each on 16 vCPUs (AMD EPYC)."]}